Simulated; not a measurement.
{"formula": "Pd5Cu2Au5", "space_group": "C2/m", "property": "electric field gradients and quadrupole couplings", "method": {"name": "r²SCAN", "program": "dft", "known_error": "In our tests on 74 crystals, 83 quadrupole couplings of various elements lay typically 10% from the measured ones, and within 25% four times in five, though small ones can be far off."}, "notes": ["Spin–orbit coupling is left out, which can move the gradients at and beside Au. In our tests it moved some heavy elements' by next to nothing, and Bi's in Bi₂Se₃ by over half."], "caution": "Some of these results are doubtful; see the notes after them.", "values": {"sites": null}, "structure": {"cell": {"a": 12.029, "b": 3.956, "c": 8.776, "beta": 117.46}, "sites": [["Pd", "2a", 0, 0, 0], ["Pd", "4i", 0.0912, 0, 0.7647], ["Pd", "4i", 0.1673, 0, 0.5002], ["Cu", "4i", 0.3344, 0, 0.0012], ["Au", "2d", 0, 0.5, 0.5], ["Au", "4i", 0.2484, 0, 0.2348], ["Au", "4i", 0.4201, 0, 0.7565]], "relaxed_in": "r²SCAN", "starting_structure": "a calculated one from the Alexandria database"}, "ground_state": {"method": "r²SCAN", "program": "dft", "energy_above_hull_meV_per_atom": 17, "magnetic_order": "none"}, "notes_on_the_results": {"notes": ["The gradients are for atoms at rest. Vzz is the tensor's principal value of largest size, in 10²¹ V/m², and η its asymmetry. C_Q is the size of eQVzz/h, for ¹⁹⁷Au, which has spin 3/2 and Q = +547 mb (Stone, IAEA, INDC(NDS)-0833, 2021). A site's number counts its element's sites in the structure's order. None is given as a value, since a gradient at Au didn't settle.", "The gradient at Au1 didn't settle, since its Vzz of about −0.91 changes by 0.26 on a coarser mesh of k-points.", "At Au2, Vzz = −3.27 at 57° to its shortest bond (to Cu) and η = 0.75, so ¹⁹⁷Au has C_Q = 43.3 MHz and its NQR line at 23.6 MHz. A coarser mesh of k-points changes it by 7%.", "At Au3, Vzz = −3.31 along b and η = 0.93, so ¹⁹⁷Au has C_Q = 43.8 MHz and its NQR line at 24.9 MHz.", "By Löwdin's projections, Au2's d orbitals hold 9.74 electrons, and dxy + dx²−y² − (dxz + dyz)/2 − dz² is +0.01, with z along the axis of Vzz; Au3's d orbitals hold 9.73 electrons, and dxy + dx²−y² − (dxz + dyz)/2 − dz² is 0.00, with z along the axis of Vzz. These counts move charge from anions to cations, so they compare only between sites with like neighbours, and to about 0.03 electron. A positive imbalance makes Vzz more positive, but uneven p orbitals, which aren't counted, often outweigh it.", "Vzz at other sites: Pd1 −2.65, Pd2 −1.96, Pd3 +0.40, Cu +0.50 (with η = 0.99, so of unsure sign).", "At another element's site that isn't called unsure, a coarser mesh of k-points may change the gradient by up to a quarter, or by 0.04 × 10²¹ V/m² where it is small."]}, "run_times": {"this_property": ["r²SCAN single point with electric field gradients, 2 runs (12 atoms, 800 eV cutoff): 62 s (525 k-points) and 95 s (1,120 k-points) on 16 vCPUs (AMD EPYC).", "r²SCAN single point (12 atoms, 525 k-points): 28 s on 16 vCPUs (AMD EPYC).", "Together these used 49 vCPU-minutes."]}}